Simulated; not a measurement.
{"formula": "C8H18Cl2Cu2S2", "space_group": "P2_1/c", "property": "electric field gradients and quadrupole couplings", "method": {"name": "r²SCAN+rVV10", "program": "dft", "known_error": "In our tests on 74 crystals, 83 quadrupole couplings of various elements lay typically 10% from the measured ones, and within 25% four times in five, though small ones can be far off."}, "notes": ["The gradients are for atoms at rest. Vzz is the tensor's principal value of largest size. A coupling is the size of eQVzz/h, for the isotope's tabulated quadrupole moment Q (Stone, IAEA, INDC(NDS)-0833, 2021). A site's number counts its element's sites in the structure's order.", "Our tests had no ²H. Where water or a CH₃, NH₃ or NH₄ group turns, a measured coupling is an average, and can be far smaller.", "The remaining notes are on the crystal's structure and ground state.", "r²SCAN binds monovalent Cu in halides too weakly against divalent Cu and the metal, by 0.3 to 0.5 eV for each Cu atom in our tests against measurement. So it makes the real CuCl, CuBr and CuI unstable, and halides with less Cu too stable.", "r²SCAN+rVV10 puts Cu's and Ag's filled d levels too high, so such a compound's gap is typically 0.6 to 1.1 eV too narrow, and can close."], "caution": "Some of these results are doubtful; see the notes after them.", "values": {"sites": {"Cu": {"Vzz_1e21_V_per_m2": 2.36, "asymmetry": 0.4, "Vzz_axis": "at 84° to its shortest bond (to S)", "isotope": "63Cu", "quadrupole_coupling_size_MHz": 12.6, "highest_NQR_line_MHz": 6.45}, "C1": {"Vzz_1e21_V_per_m2": 2.92, "asymmetry": 0.14}, "C2": {"Vzz_1e21_V_per_m2": 2.92, "asymmetry": 0.2}, "C3": {"Vzz_1e21_V_per_m2": 0.99, "asymmetry": 0.1}, "C4": {"Vzz_1e21_V_per_m2": -0.94, "asymmetry": 0.98}, "H1": {"Vzz_1e21_V_per_m2": 2.72, "asymmetry": 0.04, "isotope": "2H", "quadrupole_coupling_size_MHz": 0.188, "highest_NQR_line_MHz": 0.143}, "H2": {"Vzz_1e21_V_per_m2": 2.65, "asymmetry": 0.04, "isotope": "2H", "quadrupole_coupling_size_MHz": 0.183, "highest_NQR_line_MHz": 0.14}, "H3": {"Vzz_1e21_V_per_m2": 2.76, "asymmetry": 0.05, "isotope": "2H", "quadrupole_coupling_size_MHz": 0.191, "highest_NQR_line_MHz": 0.145}, "H4": {"Vzz_1e21_V_per_m2": 2.72, "asymmetry": 0.03, "isotope": "2H", "quadrupole_coupling_size_MHz": 0.188, "highest_NQR_line_MHz": 0.143}, "H5": {"Vzz_1e21_V_per_m2": 2.68, "asymmetry": 0.03, "isotope": "2H", "quadrupole_coupling_size_MHz": 0.185, "highest_NQR_line_MHz": 0.14}, "H6": {"Vzz_1e21_V_per_m2": 2.8, "asymmetry": 0.05, "isotope": "2H", "quadrupole_coupling_size_MHz": 0.193, "highest_NQR_line_MHz": 0.147}, "H7": {"Vzz_1e21_V_per_m2": 2.69, "asymmetry": 0.03, "isotope": "2H", "quadrupole_coupling_size_MHz": 0.186, "highest_NQR_line_MHz": 0.141}, "H8": {"Vzz_1e21_V_per_m2": 2.82, "asymmetry": 0.05, "isotope": "2H", "quadrupole_coupling_size_MHz": 0.195, "highest_NQR_line_MHz": 0.148}, "H9": {"Vzz_1e21_V_per_m2": 2.67, "asymmetry": 0.03, "isotope": "2H", "quadrupole_coupling_size_MHz": 0.185, "highest_NQR_line_MHz": 0.14}, "S": {"Vzz_1e21_V_per_m2": -16.6, "asymmetry": 0.74, "isotope": "33S", "quadrupole_coupling_size_MHz": 27.8, "highest_NQR_line_MHz": 15.1}, "Cl": {"Vzz_1e21_V_per_m2": -6.1, "asymmetry": 0.73, "isotope": "35Cl", "quadrupole_coupling_size_MHz": 12.0, "highest_NQR_line_MHz": 6.53}}}, "structure": {"cell": {"a": 8.848, "b": 6.625, "c": 11.463, "beta": 117.24}, "sites": [["Cu", "4e", 0.0118, 0.0306, 0.1492], ["C", "4e", 0.2356, 0.6263, 0.2216], ["C", "4e", 0.2901, 0.6424, 0.9447], ["C", "4e", 0.3483, 0.0376, 0.8104], ["C", "4e", 0.4407, 0.5502, 0.9348], ["H", "4e", 0.1352, 0.5641, 0.1309], ["H", "4e", 0.2285, 0.5298, 0.9784], ["H", "4e", 0.2755, 0.1411, 0.8394], ["H", "4e", 0.3057, 0.7375, 0.1952], ["H", "4e", 0.3279, 0.7297, 0.5122], ["H", "4e", 0.4026, 0.1235, 0.7574], ["H", "4e", 0.3968, 0.0603, 0.3551], ["H", "4e", 0.4528, 0.5247, 0.3983], ["H", "4e", 0.5118, 0.6657, 0.9124], ["S", "4e", 0.1186, 0.7316, 0.7903], ["Cl", "4e", 0.1833, 0.1303, 0.0533]], "relaxed_in": "r²SCAN+rVV10", "starting_structure": "a measured one from the Crystallography Open Database"}, "ground_state": {"method": "r²SCAN+rVV10", "program": "dft", "energy_above_hull_meV_per_atom": 32, "magnetic_order": "none"}, "notes_on_the_results": {"notes": ["By Löwdin's projections, Cu's d orbitals hold 9.83 electrons, and dxy + dx²−y² − (dxz + dyz)/2 − dz² is −0.03, with z along the axis of Vzz. These counts move charge from anions to cations, so they compare only between sites with like neighbours, and to about 0.03 electron. A positive imbalance makes Vzz more positive, but uneven p orbitals, which aren't counted, often outweigh it.", "Where the asymmetry is near 1, Vzz's sign and axis say little."]}, "run_times": {"this_property": ["r²SCAN+rVV10 single point with electric field gradients (64 atoms, 72 k-points): 27 s on 16 vCPUs (AMD EPYC).", "r²SCAN+rVV10 single point (64 atoms, 72 k-points): 36 s on 16 vCPUs (AMD EPYC).", "Together these used 17 vCPU-minutes."]}}